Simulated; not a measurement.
{"formula": "SrZn3Al4", "space_group": "P4/mmm", "property": "plasma frequency and Fermi velocity", "method": {"name": "r²SCAN", "program": "The DFT code and BoltzTraP2 26.3.1", "known_error": "In our tests on 28 metals, its plasma frequencies missed the measured ones by 13% in the median and were mostly too high, most of all in the magnets Fe and FeSn, at 1.7 and 2.6 times the measured."}, "notes": ["BoltzTraP2 interpolated the bands from 324 irreducible k-points. The sums over the Fermi surface are at 300 K, without spin–orbit coupling. The plasma frequency is Drude's, unscreened. All electrons are taken to have one mean free path λ, which isn't calculated. Correlations that make electrons heavier are left out."], "values": {"plasma_frequency_eV": 5.57, "rms_fermi_velocity_1e5_m_per_s": 9.36, "resistivity_times_mean_free_path_1e-16_ohm_m2": 15.7, "lowest_plasma_frequency_eV": 3.37, "highest_plasma_frequency_eV": 6.39, "resistivity_times_mean_free_path_along_best_axis_1e-16_ohm_m2": 12.1, "resistivity_times_mean_free_path_along_worst_axis_1e-16_ohm_m2": 37.9}, "structure": {"cell": {"a": 4.283, "c": 8.376}, "sites": [["Sr", "1a", 0, 0, 0], ["Zn", "1b", 0, 0, 0.5], ["Zn", "2h", 0.5, 0.5, 0.1492], ["Al", "4i", 0, 0.5, 0.326]], "relaxed_in": "r²SCAN", "starting_structure": "a calculated one from the Alexandria database"}, "ground_state": {"method": "r²SCAN", "program": "dft", "energy_above_hull_meV_per_atom": 22, "magnetic_order": "none"}, "notes_on_the_results": {"notes": ["The plasma frequency is 6.39 eV in the ab plane and 3.37 along c, with a root mean square of 5.57. On their own k-mesh, these sums have 0.26 states per eV and atom at the Fermi level.", "The resistivity times λ is 12.1 × 10⁻¹⁶ Ω m² in the ab plane and 37.9 along c, with a harmonic mean of 15.7."]}, "run_times": {"this_property": ["r²SCAN single point with band energies, 2 runs (8 atoms, 294 k-points): 10 s (bands at 60 k-points) and 11 s (bands at 135 k-points) on 4 vCPUs (AMD EPYC).", "r²SCAN single point with band energies, 3 runs (8 atoms, 294 k-points): from 6 s to 7 s (both of those: bands at 320 k-points) on 16 vCPUs (AMD EPYC), summing to 20 s.", "BoltzTraP2, band interpolation and Boltzmann transport, 3 runs (8 atoms, 4 bands): from 7 s (60 irreducible k-points) to 11 s (324 irreducible k-points) on 4 vCPUs (Intel Xeon), summing to 27 s.", "Together these used 8.5 vCPU-minutes."]}}